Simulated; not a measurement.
{"formula": "Na2Al(OH)4Cl", "space_group": "P4/nmm", "property": "orbital make-up of the electronic states", "method": {"name": "r²SCAN, with Löwdin's projections of the states", "program": "our DFT code", "known_error": "In our tests on 61 crystals, our DFT code and VASP agreed within 0.05 eV on a centre and 1 point on a share nine times in ten, but another choice of orbitals often changes a share by 10 to 60% of itself, and typically moves a centre by 0.1 eV, or by 0.3 for an early metal's d and 0.7 for a metal's p."}, "notes": ["Our DFT code projects the states on free atoms' orbitals, made orthogonal by Löwdin's method, and our own script averages over energy, so counts and shares are approximate.", "A shell's centre is the mean energy of the middle 80% of its filled states, over all its element's atoms, and its marks are the means around their 10% and 90% points. Its count includes its share of the bonds, so a formally empty shell has one too.", "What a shell has below the lowest energy that is counted, as in the 2s bands of N, O and F, is left out, so its count can be short.", "Energies are from the valence-band top, and states are counted down to −12 eV. A shell may have gaps between its marks, so its centre is a mean and needn't be a level. Weight in a distant band can pull a mark far out, and the centre too.", "The shares of the highest filled and the lowest empty state are means over any states that are degenerate with them. Those within 0.3 eV can differ, since a flatter band nearby can outweigh that state.", "The remaining notes are on the crystal's structure and ground state.", "The gap in r²SCAN is typically 20 to 30% too narrow, by our tests."], "caution": "Some of these results are doubtful; see the notes after them.", "values": {"filled_shells": {"Al 3p": {"electrons_per_atom": 0.7, "centre_eV": -2.99, "lower_mark_eV": -5.6, "upper_mark_eV": -1.5}, "O 2p": {"electrons_per_atom": 5.1, "centre_eV": -2.12, "lower_mark_eV": -5.3, "upper_mark_eV": -0.4}, "H 1s": {"electrons_per_atom": 0.3, "centre_eV": -4.89, "lower_mark_eV": -5.8, "upper_mark_eV": -3.9}, "Cl 3p": {"electrons_per_atom": 5.7, "centre_eV": -0.76, "lower_mark_eV": -1.9, "upper_mark_eV": -0.5}}, "shares_within_0.3_eV_of_the_valence_band_top_percent": {"O 2p": 98, "Cl 3p": 1, "the rest": 1}, "shares_within_0.3_eV_of_the_conduction_band_bottom_percent": {"H 1s": 14, "O 2p": 3, "Cl 3p": 1, "Al 3p": 1, "the rest": 82}, "shares_of_the_highest_filled_state_percent": {"O 2p": 99, "the rest": 1}, "shares_of_the_lowest_empty_state_percent": {"H 1s": 13, "O 2p": 2, "the rest": 85}}, "structure": {"origin_choice": 2, "cell": {"a": 7.509, "c": 4.999}, "sites": [["Na", "4d", 0, 0, 0], ["Al", "2b", 0.75, 0.25, 0.5], ["O", "8i", 0.25, 0.5641, 0.2836], ["H", "8i", 0.25, 0.0424, 0.3926], ["Cl", "2c", 0.25, 0.25, 0.7355]], "relaxed_in": "r²SCAN", "starting_structure": "a calculated one from the Materials Project"}, "ground_state": {"method": "r²SCAN", "program": "our DFT code", "energy_above_hull_meV_per_atom": 6, "magnetic_order": "none"}, "notes_on_the_results": {"notes": ["The rest of the states lies in shells that aren't named, such as most elements' outer s, or in no orbital, as between the atoms. At the conduction-band bottom it is so large that the named shells are a poor description. Most metals' empty p shells aren't projected on, so their neighbours' counts and shares take in part of that weight."]}, "run_times": {"this_property": ["Our DFT code, r²SCAN single point with density of states (24 atoms, 80 k-points, 704-point k-mesh for the density of states): 17 s on 16 vCPUs (AMD EPYC)."]}}